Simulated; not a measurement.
{"formula": "Ti5B6", "space_group": "Cmmm", "property": "Raman spectrum", "method": {"name": "harmonic modes at Γ, from force constants by perturbation theory in r²SCAN", "program": "The DFT code, with our own scripts for the modes and their symmetries", "known_error": "In our tests on 8 metals, half of 23 measured Raman lines were met within 2.1%, but three were 13 to 15% off."}, "notes": ["Only a few kinds of bond are examined in naming a mode's motion, so it may also stretch others.", "The lines' areas aren't calculated.", "The k-points can move a metal's low modes far: in our tests a denser mesh raised one by half in one metal, and made a large imaginary one real in another."], "caution": "Some of these results are doubtful; see the notes after them.", "values": {"lines_allowed_by_symmetry": 15, "strongest_line_cm-1": null, "strongest_line_percent_of_area": null, "strongest_line_efficiency_1e-9_per_cm_per_sr": null, "total_efficiency_1e-9_per_cm_per_sr": null, "lines": [{"frequency_cm-1": 203, "symmetry": "B1g", "kinetic_energy_and_motion": "Ti 91%"}, {"frequency_cm-1": 208, "symmetry": "B3g", "kinetic_energy_and_motion": "Ti 88%"}, {"frequency_cm-1": 269, "symmetry": "Ag", "kinetic_energy_and_motion": "Ti 98%"}, {"frequency_cm-1": 306, "symmetry": "B1g", "kinetic_energy_and_motion": "Ti 97%"}, {"frequency_cm-1": 307, "symmetry": "B3g", "kinetic_energy_and_motion": "Ti 97%"}, {"frequency_cm-1": 327, "symmetry": "Ag", "kinetic_energy_and_motion": "Ti 98%"}, {"frequency_cm-1": 509, "symmetry": "B1g", "kinetic_energy_and_motion": "B 89%"}, {"frequency_cm-1": 530, "symmetry": "B3g", "kinetic_energy_and_motion": "B 86%"}, {"frequency_cm-1": 556, "symmetry": "Ag", "kinetic_energy_and_motion": "B 98%"}, {"frequency_cm-1": 571, "symmetry": "B3g", "kinetic_energy_and_motion": "B 100%"}, {"frequency_cm-1": 582, "symmetry": "B3g", "kinetic_energy_and_motion": "B 99%"}, {"frequency_cm-1": 653, "symmetry": "Ag", "kinetic_energy_and_motion": "B 98%; stretches B–B"}, {"frequency_cm-1": 764, "symmetry": "B1g", "kinetic_energy_and_motion": "B 99%; stretches B–B"}, {"frequency_cm-1": 822, "symmetry": "B1g", "kinetic_energy_and_motion": "B 99%; stretches B–B"}, {"frequency_cm-1": 840, "symmetry": "Ag", "kinetic_energy_and_motion": "B 99%; stretches B–B"}], "optical_modes_by_where_symmetry_allows_them": {"Raman": "5Ag + 5B1g + 5B3g", "infrared": "5B1u + 5B2u + 5B3u"}}, "structure": {"cell": {"a": 3.037, "b": 22.204, "c": 3.265}, "sites": [["Ti", "2a", 0, 0, 0], ["Ti", "4i", 0, 0.3857, 0], ["Ti", "4j", 0, 0.1948, 0.5], ["B", "4i", 0, 0.2722, 0], ["B", "4j", 0, 0.0816, 0.5], ["B", "4j", 0, 0.4603, 0.5]], "relaxed_in": "r²SCAN", "starting_structure": "a calculated one, made by putting other elements into a structure from the Materials Project or the Crystallography Open Database and relaxing it with the learned potential PET-OMat"}, "ground_state": {"method": "r²SCAN", "program": "dft", "energy_above_hull_meV_per_atom": 3, "magnetic_order": "none"}, "notes_on_the_results": {"notes": ["In r²SCAN the crystal has no gap, so any laser would be in resonance.", "A separate calculation of its harmonic spectrum, by frozen waves, found no imaginary mode at its own wavevectors."]}, "run_times": {"this_property": ["r²SCAN DFPT Γ-point phonons with their ground state (11 atoms, 960 k-points): 25 min on 16 vCPUs (Intel Xeon)."]}}